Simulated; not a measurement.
{"material": "amorphous SiO₂/largely crystalline HfO₂ with an oxide layer of Ca", "family": "dipole layers between amorphous silica and largely crystalline hafnia", "design": {"dopant": "Ca", "codopant": null, "share": 50}, "added_cations_1e14_per_cm2": {"Ca": 7.26}, "method": "Learned potentials made this structure. NEP89 quenched the two films, and PET-MAD relaxed them, and then, with every mass set to 25 u, melted the middle of the stack at 5000 K, held it at 3200 K for 4.5 ps, cooled it to 1400 K in 9 ps and then to 100 K, and relaxed it. r²SCAN at 500 eV (PAW, Γ point, dipole correction) then relaxed it for up to 12 steps, towards 0.12 eV/Å. Atoms tagged 0 stayed where the potentials put them, and those tagged 2 moved as one body. The undoped stacks' and crystalline oxides' values were calculated beforehand in the DFT code, with the same PAW files. A threshold shift is the vacuum step of a blank, which is the same stack with a layer of HfO₂, less this stack's.", "check_against_measurements": "This method missed its check: for six elements, differences between mean shifts were 0.32 V off, where 0.25 was allowed and predicting no change gives 0.44. That supports a large change's direction, and not its size. The other quantities are unchecked. No measured shift was compared for Ca.", "limits": "There is no silicon channel, gate metal or fixed charge, and the layer was put at the interface by hand. The potentials have no explicit long-range electrostatics. PET-MAD's energies favour large dipoles more than r²SCAN's do, so it probably exaggerates differences between layers. The slab's free faces can set its gap. The melt's height is fixed by an assumed volume for each oxide, which the added thickness mostly repeats.", "note": "This is one small glass. Its step scatters from glass to glass by 0.6 to 1.2 V, depending on the layer, so only the mean of many is a prediction. A state's shares are as the DFT code divides it among the atoms, and another division would give other shares.", "zero_of_the_shifts": "The blank only adds HfO₂ to HfO₂, which should shift nothing, yet its vacuum step lies 0.26 ± 0.05 V from that of the stack with no layer, for an unknown cause. So the zero of these shifts is unsure by about that much, and those from the blank were mostly more negative than the measured ones.", "threshold_shift_of_all_cells_V": {"mean": -0.842, "standard_error": 0.079, "cells": 128, "mean_from_the_stack_with_no_layer": -0.578}, "r2SCAN": {"vacuum_step_hafnia_less_silica_eV": -0.285, "slab_gap_eV": 4.359, "highest_filled_state_shares": {"Si": 0.01, "O": 0.95, "Hf": 0.04, "Ca": 0.01}, "lowest_empty_state_shares": {"Si": 0.35, "O": 0.62, "Hf": 0.0, "Ca": 0.02}, "threshold_shift_V": -0.336, "largest_force_left_eV_per_angstrom": 0.375, "dopants": {"Ca": {"effective_coordination_number": 4.75, "oxygen_bond_angstrom": 2.328, "share_of_its_oxygens_on_Si": 0.52, "share_of_its_oxygens_on_Hf": 0.68}}, "Si_O_Si_bridges": 41, "oxygens_on_one_Si": 14, "O_O_bonds": 0}, "structure_from_the_learned_potentials": {"cell_angstrom": [10.5, 10.5, 29.0], "elements": "Si O O Si Si O O O O Si O O O Si O Si O Si O O O O Si O Si Si Si Si O O Si O O O Si Si Si Si O O O O Si O O O Si O O O O O O O O Si O O O O O O O O O Si O Si O Si O Si O O O Hf O O Hf O Hf Hf Hf O O Hf Hf O Hf O O O Hf O Hf O O O O O Hf Hf O O Hf O Hf O O O O O O Hf Hf O O Hf O O O O O Hf O Hf O O O Hf O Hf O O O Hf Hf O O Hf O O O O Ca Ca O O O Ca O Ca Ca Ca Ca O Ca O O O", "tags": "0111101011101010110111000111001100110100100001010011111111011110001000012122112121212112222112111121222122111121111221221211222222122112121121211111111111111111", "positions_angstrom": [[6.169, 8.598, 8.608], [10.224, 10.195, 12.22], [9.918, 3.137, 9.879], [8.882, 10.159, 11.291], [6.44, 4.753, 11.17], [3.147, 6.063, 6.849], [1.493, 7.475, 11.531], [7.966, 6.501, 6.106], [5.302, 8.405, 9.992], [6.585, 9.88, 13.096], [6.131, 4.737, 12.751], [3.481, 0.656, 8.269], [5.312, 3.885, 10.42], [1.668, 5.991, 7.54], [6.572, 8.36, 12.446], [1.436, 3.488, 6.24], [2.225, 0.05, 11.189], [1.224, 0.514, 12.307], [7.749, 8.847, 8.8], [9.734, 2.14, 14.304], [4.985, 1.28, 10.277], [10.293, 5.704, 10.476], [9.06, 3.06, 6.586], [9.16, 4.525, 7.23], [2.323, 1.757, 8.457], [9.561, 4.314, 10.928], [6.15, 5.375, 14.239], [0.791, 6.951, 10.221], [2.502, 4.258, 5.227], [5.231, 5.897, 5.449], [9.055, 8.098, 9.377], [7.947, 4.346, 10.833], [0.892, 1.212, 8.978], [1.892, 6.64, 9.019], [5.667, 7.599, 11.391], [0.208, 2.991, 13.373], [6.396, 6.218, 6.593], [3.809, 6.943, 13.632], [6.425, 4.864, 7.53], [9.197, 1.808, 7.619], [9.973, 4.154, 12.484], [5.918, 7.503, 7.449], [6.14, 3.351, 6.953], [2.119, 2.193, 6.904], [5.834, 2.175, 8.023], [3.0, 2.811, 9.547], [3.899, 4.96, 5.877], [4.202, 7.39, 12.056], [10.445, 3.09, 5.646], [4.702, 3.563, 6.204], [0.365, 8.541, 17.979], [0.839, 2.07, 12.174], [3.768, 2.806, 12.217], [6.365, 6.313, 10.739], [3.188, 5.482, 13.636], [4.208, 2.688, 10.677], [5.293, 6.798, 14.394], [9.081, 0.583, 9.964], [7.493, 2.953, 6.071], [9.469, 4.582, 15.985], [8.746, 8.536, 10.951], [0.169, 8.33, 9.477], [1.484, 3.419, 14.299], [9.209, 6.753, 8.437], [0.376, 6.528, 6.619], [5.028, 0.92, 8.688], [7.518, 0.194, 11.991], [9.854, 1.72, 9.102], [5.696, 10.062, 8.188], [9.309, 6.097, 6.989], [1.32, 4.409, 7.6], [8.954, 6.038, 15.567], [7.357, 10.071, 21.955], [5.092, 9.862, 16.272], [2.104, 2.335, 23.721], [5.608, 3.707, 22.245], [2.186, 10.04, 16.35], [2.916, 8.079, 14.348], [3.859, 6.29, 23.348], [5.392, 6.2, 19.035], [2.107, 3.705, 22.248], [3.487, 3.489, 14.048], [9.107, 8.957, 22.248], [5.594, 3.454, 20.163], [5.61, 5.145, 23.772], [5.339, 9.881, 18.301], [0.3, 7.25, 19.619], [7.356, 7.545, 21.764], [0.359, 6.292, 23.348], [0.354, 7.544, 21.764], [9.107, 7.586, 23.721], [3.566, 0.411, 18.977], [3.624, 10.319, 14.884], [5.609, 10.395, 23.771], [4.031, 2.238, 19.618], [3.581, 1.779, 15.074], [2.24, 6.033, 19.769], [5.914, 1.241, 18.869], [2.104, 7.585, 23.723], [9.399, 0.397, 16.591], [2.106, 8.956, 22.249], [7.359, 6.292, 23.347], [3.852, 7.544, 21.765], [3.658, 3.273, 18.032], [0.357, 1.042, 23.346], [0.357, 10.069, 21.958], [9.252, 9.959, 18.308], [7.486, 3.665, 17.964], [0.712, 0.594, 18.692], [8.826, 1.082, 19.441], [0.353, 2.293, 21.762], [3.724, 8.404, 18.043], [0.522, 5.942, 17.895], [0.179, 2.207, 19.68], [7.336, 2.503, 19.575], [9.107, 10.395, 23.771], [3.851, 2.293, 21.762], [9.244, 4.788, 18.04], [0.359, 4.821, 21.958], [2.108, 10.394, 23.772], [2.083, 3.141, 20.08], [5.605, 2.336, 23.717], [3.074, 5.572, 16.941], [2.078, 4.631, 18.314], [2.11, 5.144, 23.773], [3.858, 1.042, 23.346], [9.104, 2.336, 23.717], [3.858, 4.82, 21.958], [5.605, 7.586, 23.72], [9.108, 3.707, 22.246], [9.14, 3.533, 20.082], [7.358, 1.043, 23.344], [3.857, 10.069, 21.958], [7.305, 9.251, 17.954], [7.635, 5.93, 14.553], [5.607, 8.957, 22.247], [3.92, 7.252, 19.681], [7.353, 2.296, 21.761], [5.384, 4.236, 15.094], [2.098, 9.691, 18.315], [9.108, 5.145, 23.771], [9.171, 6.088, 19.599], [7.358, 4.822, 21.956], [5.437, 8.789, 20.068], [0.614, 8.34, 13.43], [1.623, 7.117, 16.26], [2.035, 8.65, 20.126], [7.446, 9.899, 14.448], [10.067, 7.059, 14.976], [6.861, 8.309, 15.85], [5.054, 10.296, 13.359], [7.337, 7.351, 19.488], [7.986, 1.412, 15.34], [0.817, 1.442, 15.899], [2.964, 8.83, 10.35], [8.222, 6.541, 16.98], [5.29, 4.673, 17.419], [9.296, 8.737, 20.068], [0.365, 3.349, 18.022], [1.693, 0.044, 13.794]]}, "structure_after_r2SCAN": {"cell_angstrom": [10.5, 10.5, 29.0], "elements": "Si O O Si Si O O O O Si O O O Si O Si O Si O O O O Si O Si Si Si Si O O Si O O O Si Si Si Si O O O O Si O O O Si O O O O O O O O Si O O O O O O O O O Si O Si O Si O Si O O O Hf O O Hf O Hf Hf Hf O O Hf Hf O Hf O O O Hf O Hf O O O O O Hf Hf O O Hf O Hf O O O O O O Hf Hf O O Hf O O O O O Hf O Hf O O O Hf O Hf O O O Hf Hf O O Hf O O O O Ca Ca O O O Ca O Ca Ca Ca Ca O Ca O O O", "tags": "0111101011101010110111000111001100110100100001010011111111011110001000012122112121212112222112111121222122111121111221221211222222122112121121211111111111111111", "positions_angstrom": [[6.169, 8.598, 8.608], [10.265, 10.051, 12.127], [9.987, 3.147, 9.818], [8.904, 10.091, 11.248], [6.458, 4.663, 11.015], [3.147, 6.063, 6.849], [1.498, 7.439, 11.558], [7.966, 6.501, 6.106], [5.334, 8.367, 10.001], [6.596, 9.771, 12.984], [6.233, 4.625, 12.599], [3.481, 0.656, 8.269], [5.274, 3.842, 10.325], [1.668, 5.991, 7.54], [6.581, 8.192, 12.436], [1.436, 3.488, 6.24], [2.266, -0.024, 11.028], [1.264, 0.366, 12.168], [7.749, 8.847, 8.8], [9.766, 1.744, 14.15], [4.984, 1.261, 10.275], [10.281, 5.676, 10.526], [9.06, 3.06, 6.586], [9.16, 4.525, 7.23], [2.323, 1.757, 8.457], [9.553, 4.255, 10.901], [6.131, 5.083, 14.117], [0.785, 6.92, 10.251], [2.502, 4.258, 5.227], [5.231, 5.897, 5.449], [9.046, 8.073, 9.379], [7.958, 4.248, 10.66], [0.892, 1.212, 8.978], [1.892, 6.64, 9.019], [5.704, 7.454, 11.328], [0.15, 2.752, 13.291], [6.396, 6.218, 6.593], [3.788, 6.717, 13.498], [6.425, 4.864, 7.53], [9.197, 1.808, 7.619], [9.874, 3.948, 12.455], [5.918, 7.503, 7.449], [6.14, 3.351, 6.953], [2.119, 2.193, 6.904], [5.834, 2.175, 8.023], [2.989, 2.795, 9.556], [3.899, 4.96, 5.877], [4.234, 7.117, 11.936], [10.445, 3.09, 5.646], [4.702, 3.563, 6.204], [0.622, 7.654, 17.604], [0.854, 1.919, 12.071], [3.788, 2.791, 12.258], [6.42, 6.234, 10.588], [3.007, 5.343, 13.67], [4.182, 2.652, 10.718], [5.261, 6.49, 14.257], [9.095, 0.563, 9.952], [7.493, 2.953, 6.071], [9.595, 4.063, 15.666], [8.71, 8.461, 10.941], [0.156, 8.299, 9.511], [1.389, 3.245, 14.225], [9.209, 6.753, 8.437], [0.376, 6.528, 6.619], [5.028, 0.92, 8.688], [7.506, 0.087, 11.893], [9.854, 1.72, 9.102], [5.696, 10.062, 8.188], [9.309, 6.097, 6.989], [1.32, 4.409, 7.6], [8.957, 5.529, 15.494], [7.611, 9.154, 21.656], [5.185, 9.335, 16.029], [2.357, 1.418, 23.422], [5.861, 2.79, 21.947], [2.302, 9.716, 16.19], [2.957, 7.908, 14.193], [4.113, 5.373, 23.05], [5.61, 5.368, 18.69], [2.36, 2.788, 21.949], [3.412, 3.286, 14.262], [9.36, 8.04, 21.949], [5.884, 2.602, 19.86], [5.863, 4.228, 23.473], [5.546, 9.062, 18.034], [0.575, 6.403, 19.299], [7.609, 6.628, 21.465], [0.613, 5.375, 23.05], [0.608, 6.627, 21.465], [9.36, 6.67, 23.422], [3.773, -0.456, 18.727], [3.705, 9.972, 14.741], [5.862, 9.478, 23.472], [4.298, 1.346, 19.355], [3.506, 1.446, 14.988], [2.584, 5.125, 19.326], [6.138, 0.388, 18.639], [2.358, 6.668, 23.424], [9.686, -0.321, 16.348], [2.36, 8.039, 21.951], [7.612, 5.375, 23.049], [4.105, 6.627, 21.466], [4.022, 2.483, 17.822], [0.611, 0.126, 23.047], [0.61, 9.153, 21.659], [9.52, 9.093, 17.975], [7.818, 2.644, 17.555], [0.916, -0.422, 18.642], [9.042, 0.192, 19.14], [0.607, 1.376, 21.463], [3.989, 7.583, 17.709], [0.781, 5.023, 17.602], [0.412, 1.283, 19.394], [7.604, 1.605, 19.302], [9.36, 9.478, 23.473], [4.104, 1.376, 21.463], [9.496, 3.974, 17.797], [0.612, 3.904, 21.66], [2.361, 9.477, 23.473], [2.307, 2.246, 19.743], [5.858, 1.42, 23.418], [3.051, 4.224, 16.223], [2.322, 3.635, 17.991], [2.363, 4.227, 23.474], [4.111, 0.126, 23.048], [9.358, 1.42, 23.418], [4.111, 3.903, 21.659], [5.858, 6.669, 23.421], [9.361, 2.79, 21.947], [9.386, 2.65, 19.761], [7.611, 0.126, 23.046], [4.11, 9.152, 21.659], [7.512, 8.484, 17.586], [7.568, 5.636, 14.612], [5.86, 8.04, 21.948], [4.16, 6.436, 19.376], [7.606, 1.379, 21.462], [5.469, 3.872, 14.917], [2.322, 8.815, 17.932], [9.362, 4.228, 23.473], [9.472, 5.19, 19.379], [7.612, 3.905, 21.657], [5.694, 7.927, 19.769], [0.606, 8.266, 13.538], [1.534, 5.746, 15.556], [2.29, 7.727, 19.799], [7.454, 9.774, 14.33], [9.956, 6.651, 14.866], [6.957, 7.945, 15.396], [5.049, 10.126, 13.17], [7.595, 6.516, 19.168], [8.208, 1.056, 15.49], [0.975, 1.013, 15.646], [3.006, 8.708, 10.343], [8.392, 5.719, 17.032], [5.727, 3.768, 17.233], [9.558, 7.844, 19.724], [0.604, 2.417, 17.678], [1.757, -0.185, 13.624]]}, "run_times": ["melt and quench of 2 cells with the learned potential PET-MAD, 64 runs (160 atoms): 2,224 to 5,007 s each on 4 vCPUs (AMD EPYC, Intel Xeon).", "r²SCAN relaxation, 128 runs (160 atoms): 94 to 841 s each on 16 vCPUs (AMD EPYC, Intel Xeon).", "HSE06 single point, 4 runs (160 atoms): 440 to 697 s each on 16 vCPUs (AMD EPYC, Intel Xeon)."]}